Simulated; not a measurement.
{"formula": "Ti3Pd2Zn", "space_group": "P4mm", "property": "orbital make-up of the electronic states", "method": {"name": "r²SCAN, with Löwdin's projections of the states", "program": "our DFT code", "known_error": "In our tests on 61 crystals, our DFT code and VASP agreed within 0.05 eV on a centre and 1 point on a share nine times in ten, but another choice of orbitals often changes a share by 10 to 60% of itself, and typically moves a centre by 0.1 eV, or by 0.3 for an early metal's d and 0.7 for a metal's p."}, "notes": ["Our DFT code projects the states on free atoms' orbitals, made orthogonal by Löwdin's method, and our own script averages over energy, so counts and shares are approximate.", "A shell's centre is the mean energy of the middle 80% of its filled states, over all its element's atoms, and its marks are the means around their 10% and 90% points. Its count includes its share of the bonds, so a formally empty shell has one too.", "In our tests against measurement (in arXiv:1505.05245 and arXiv:2007.11150), r²SCAN put the d states of Zn and Cd 1.6 to 3.2 eV too high.", "Energies are from the Fermi level, and states are counted down to −12 eV, or −17 for Ti 3d and Zn 3d. A shell may have gaps between its marks, so its centre is a mean and needn't be a level. Weight in a distant band can pull a mark far out, and the centre too.", "Densities of states are of both spins, and are converged to about 5%, except beside narrow peaks and in dips. Those at the Fermi level are averaged over about 0.1 eV, so beside a steep edge they take in its tail.", "The rest of the states lies in shells that aren't named, such as most elements' outer s, or in no orbital, as between the atoms. Most metals' empty p shells aren't projected on, so their neighbours' counts and shares take in part of that weight.", "The remaining notes are on the crystal's structure and ground state.", "r²SCAN can give a metal moments that are too large, or that the real one lacks, and can choose the wrong order."], "caution": "The crystal's structure or ground state is in some doubt; see the notes after the results.", "values": {"filled_shells": {"Ti 3d": {"electrons_per_atom": 2.9, "centre_eV": -1.54, "lower_mark_eV": -4.3, "upper_mark_eV": -0.3}, "Pd 4d": {"electrons_per_atom": 9.3, "centre_eV": -3.82, "lower_mark_eV": -4.9, "upper_mark_eV": -2.3}, "Zn 3d": {"electrons_per_atom": 9.9, "centre_eV": -7.47, "lower_mark_eV": -7.7, "upper_mark_eV": -7.0}}, "states_at_the_fermi_level_per_eV_per_atom": 0.66, "mean_states_per_eV_per_atom_in_ranges_from_the_fermi_level": {"−1.5 to 0 eV": 0.91, "−0.3 to 0 eV": 0.7, "0 to 0.3 eV": 0.69, "0 to 1.5 eV": 1.03}, "shares_at_the_fermi_level_percent": {"Ti 3d": 67, "Pd 4d": 11, "the rest": 21}, "states_at_the_fermi_level_per_eV_per_atom_of_its_element": {"Ti 3d": 0.88, "Pd 4d": 0.22, "Zn 3d": 0.011}}, "structure": {"cell": {"a": 3.093, "c": 9.721}, "sites": [["Ti", "1a", 0, 0, 0], ["Ti", "1a", 0, 0, 0.3423], ["Ti", "1b", 0.5, 0.5, 0.5214], ["Pd", "1a", 0, 0, 0.6809], ["Pd", "1b", 0.5, 0.5, 0.1776], ["Zn", "1b", 0.5, 0.5, 0.8324]], "relaxed_in": "r²SCAN", "starting_structure": "a calculated one from the Open Quantum Materials Database"}, "ground_state": {"method": "r²SCAN", "program": "our DFT code", "energy_above_hull_meV_per_atom": 30, "magnetic_order": "ferromagnetic", "kind_of_order_is_decided_in_this_method": false}, "notes_on_the_results": {"notes": ["Within 1.5 eV of the Fermi level the density of states, per eV and atom and averaged over about 0.1 eV, is highest (1.74) at +1.15 eV. Within 1.5 eV of the Fermi level it is lowest (0.47) at the lower end of that range.", "The remaining notes are on the crystal's structure and ground state.", "The magnetic order is undecided, since the lowest states are too close to rank with confidence."]}, "run_times": {"this_property": ["Our DFT code, r²SCAN single point with density of states, 2 runs (6 atoms, 3,087-point k-mesh for the density of states, spin-polarised): 40 s (484 k-points) and 64 s (1,734 k-points) on 16 vCPUs (AMD EPYC)."]}}